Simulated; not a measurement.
{"title": "A matched pair for the selective deposition of Ru: Ru(PhEt)(Et-chd), with no inhibitor, on Ru(0001) and on InGaZnO₄", "precursor": "Ru(PhEt)(Et-chd) [(1-ethyl-1,4-cyclohexadiene)(ethylbenzene)ruthenium]", "co-reactant": "H₂ [hydrogen]", "series": ["Selective deposition: each precursor, with no inhibitor, on two surfaces. The first is bare Ru(0001), and the second is amorphous InGaZnO₄ with 6.9 OH per nm²", "Selective deposition: Ru(PhEt)(Et-chd) [(1-ethyl-1,4-cyclohexadiene)(ethylbenzene)ruthenium], with no inhibitor, on two surfaces. The first is bare Ru(0001), and the second is each member in turn"], "method": "Plane-wave PAW DFT, on periodic slabs. Learned potentials quenched any glass and proposed the poses and paths, and r²SCAN+rVV10 refined the lowest, so it gives the structures, bond lengths and charges. The other functionals' energies are single points on those structures, with hybrids only where the slab has a gap. A lower pose or path may exist, and only a few sorts of first reaction were searched.", "known_errors": "Such calculations failed our test of whether they predict a measured selectivity. A kinetic rule, which we fixed beforehand, turned their energies into a call of growth on one surface, on the other, or with no selectivity. It was right for 22 of 50 published cases (44%), where always saying “no selectivity” is right for 25. Of the 25 selective cases it got 6 and had 3 backwards, and it called 9 of the other 25 selective. Where all the functionals agreed it was right for 19 of 38. On 24 further cases it got 11, as does that same guess. This tests the slabs, the energies and that rule together, and says nothing of any one energy's accuracy. The simpler comparisons of rates that are given here weren't tested themselves, and neither they nor the methods' agreement should be read as a forecast of whether or where a film grows. Each surface is one small, ideal patch, which is taken to stay as it is. A rate is that of the most reactive site that was found, however scarce, so a face with few such sites can seem as reactive as one with many. Steps, grain boundaries, dirt, later reactions, the precursor's decomposition in the gas and the growth of nuclei are left out, so a ratio of first steps' rates isn't a film's selectivity. This method's transition states missed our check against measurements: r²SCAN+rVV10 put 18 of 19, mostly of small molecules on silicon and metals, lower against the gas than experiments do, and was off by 0.38 eV on average (76% of their mean size, or 3.7 decades in a rate at 250 °C), and rev-vdW-DF2 by 0.30 eV (59%). A second check judged r²SCAN+rVV10's mean errors by pass marks that we fixed beforehand. Its measurements are mostly of small molecules, and its desorptions mostly of weakly bound ones, near 200 K. The 55 free-energy barriers to desorption from metals were 22% off, mostly too high, which passes, but is no better than guessing one value for all (rev-vdW-DF2 was 30% off, mostly too low, and misses). Without Au and Ag r²SCAN+rVV10's error is 32%, which would miss. The 31 on bare oxides and graphite were 18% off, which passes (rev-vdW-DF2 was 29% off, and misses). The 20 prefactors of desorption were 1.5 decades off, mostly too high, which only just passes, but is no better than guessing one value for all. The 16 free-energy barriers to a first reaction on metals were 26% off, mostly too low, which misses (rev-vdW-DF2 was 26% off, mostly too low, and misses). The 14 free-energy barriers to a layer's decomposition on metals were 51% off, mostly too high, which misses, and is no better than guessing one value for all (rev-vdW-DF2 was 50% off, and misses). The worst was four times too high, in a perfect layer that left its fragments no free site, and 3 more layers gave no value. The 10 chances that a precursor reacts at a collision were 4.2 decades off, too high in 8, which misses, and is no better than guessing one value for all (rev-vdW-DF2 was 4.0 decades off, too high in 8, and misses). About half of those references are our estimates from the dose that saturates a face, whereas the calculation is for its best site. The 12 chances that H₂ or CH₄ reacts at a collision with a metal were 1.6 decades off, too high in 12, which passes (rev-vdW-DF2 was 1.0 decades off, too high in 10, and passes). The 43 full layers' densities were 27% off, which misses. On metals the outcome was right for 42 of 43 molecules that react on heating, and 18 of 27 that leave whole, which misses. Another 5 of its slowest cases hadn't ended. No rate was checked for a precursor of Mo, Ru or Hf, on a native oxide, or for any precursor on a layer. The InGaZnO₄ slab isn't in its lowest form. The values here count from the slab as it was prepared, unless they say otherwise.", "definitions": "Energies are electronic ones, in eV, with no zero-point term. A binding energy, a top and a reaction energy count from the surface and the molecule apart, and are negative where they lie lower. A reaction's top is its highest saddle, or what stands in for one, and its products may lie higher still. Its barrier is that top above the whole molecule's bound state, as it's given. No barrier was searched between that state and the gas or a path's start, so the desorption barrier is taken as the binding's size. A reaction's values are those of the site where its path was followed, and its product may lie lower at another. A table of the fastest reaction's rates takes each method's own fastest at each temperature. A star marks what is bound to the surface, and ·H a molecule or ligand that has taken up a hydrogen.", "rates": {"about": "Rates are by transition-state theory, from each named method's energies on r²SCAN+rVV10's structures, with a value for each temperature. The spread is the range of the methods' logarithms. rev-vdW-DF2 and optB88-vdW are close kin, so their agreement shows little. Gases are ideal, with their translation, rigid rotation, symmetry number and spin. Calculated vibrations are r²SCAN+rVV10's harmonic ones, of the whole molecule and of the surface's light atoms that it engages. A small imaginary one counts as real, and any under 50 cm⁻¹ is raised to that. Estimated vibrations come from a rule of ours, which turns a gas's rigid motions into soft vibrations and is fitted to calculated ones, so their prefactors are only typical ones. On 919 calculated states, most of them outside that fit, it misses the free energy's thermal part by 12% on average (about 13-fold in a rate at 280 °C), and by far more with bulky ligands, so it's shifted to match a like calculated state where there is one. Every site is taken to cover 0.2 nm², to match the calculated one, to ignore its neighbours and to trap each molecule that strikes it while it's empty. Desorption follows from that by detailed balance. “At once” marks a constant over kT/h, about 10¹³ s⁻¹, where this theory fails and no spread is given. A reaction's rate is how fast an unreacted site is converted for good, if that were its only reaction. A product can fall back until its by-product leaves, or until a further step uses it up, which is assumed to take a second. Only the time that a site spends unreacted is counted, so a rate can exceed that step's. An H atom that splits off an arriving molecule on a metal is assumed not to return. The rate includes the wait for a molecule, so it can't exceed the collisions, and methods that all reach that limit may still differ on the barrier. Tunnelling, other conformers and a weakly bound molecule's free gliding are left out, so the spread isn't the whole error. These are single steps on an ideal face, and not rates of growth.", "celsius": [150, 250, 350], "pressures_Pa": {"precursor": 10, "co-reactant": 100}}, "surfaces": {"Ru(0001)": {"is": "bare Ru(0001)", "work_function_eV": {"r²SCAN+rVV10": 5.15}}, "InGaZnO₄": {"is": "amorphous InGaZnO₄ with 6.9 OH per nm²", "note": "This is one patch of 1.2 nm² of one glass, whose sites differ from each other and from other patches'.", "slab's_band_edges_from_the_vacuum_eV": {"r²SCAN+rVV10": {"highest_filled": -5.87, "lowest_empty": -3.96}, "HSE06-D3(BJ)": {"highest_filled": -6.7, "lowest_empty": -3.64}}}}, "precursor_on_the_clean_surfaces": {"Ru(0001)": {"cell": "1.01 nm², 64 atoms before the gas, 3×3 k-points and 510 eV", "doubts": ["Some of these results are doubtful; see the notes after them."], "whole_molecule": {"shortest_distances_Å": {"its Ru to the face's Ru": 2.38, "its C to the face's Ru": 2.14}, "its_most_stretched_bond": "Ru–C, by 91%", "bader_charge_of_the_bound_molecule_e": -0.54, "binding_energy_eV": {"r²SCAN+rVV10": -3.4, "rev-vdW-DF2": -2.82, "optB88-vdW": -2.79, "spread": "0.61 eV (18%)"}, "vibrations": "calculated", "desorption": {"log10_prefactor_per_second_at_250_C": 18.6, "log10_rate_constant_per_second": {"r²SCAN+rVV10": [-23.3, -15.2, -9.8], "rev-vdW-DF2": [-16.3, -9.6, -5.1], "optB88-vdW": [-16.0, -9.3, -4.9], "spread": [7.3, 5.9, 4.9]}}}, "fastest_reaction_by_r²SCAN+rVV10_at_250_C": {"equation": "Ru(PhEt)(Et-chd) → Ru(PhEt)* + Et-chd*", "doubts": ["Some of these results are doubtful; see the notes after them."], "sort": "scission of its Ru–Et-chd bond", "lengths_at_its_top_Å": {"Ru–C, parting": 2.86}, "bader_charge_of_the_gas's_atoms_at_its_end_e": -0.43, "barrier_eV": {"r²SCAN+rVV10": 1.29, "rev-vdW-DF2": 1.16, "optB88-vdW": 0.97, "spread": "0.32 eV (25%)"}, "top_eV": {"r²SCAN+rVV10": -2.11, "rev-vdW-DF2": -1.66, "optB88-vdW": -1.82, "spread": "0.45 eV (21%)"}, "reaction_energy_eV": {"r²SCAN+rVV10": -4.92, "rev-vdW-DF2": -4.2, "optB88-vdW": -4.24, "spread": "0.72 eV (15%)"}, "vibrations": "calculated", "log10_prefactor_per_second_at_250_C": 14.5, "notes_on_the_results": {"doubts": ["Its saddle is that of one stage of the reaction, and wasn't joined to the reactants and the product, so a higher one may lie on the way.", "On its path the molecule comes near its periodic image, so the values include that contact."]}}, "log10_rate_of_the_fastest_reaction_per_site_per_second": {"r²SCAN+rVV10": [-2.0, 1.2, 3.3], "rev-vdW-DF2": [-0.3, 2.5, 3.9], "optB88-vdW": [1.9, 3.9, 4.1], "spread": [3.9, 2.7, 0.8]}, "notes_on_the_results": {"doubts": ["The bound molecule comes within 2.3 Å of its periodic image, so its energy includes that contact.", "The bound molecule has a bond far longer than in the gas (Ru–C, by 91%), so it's only loosely called whole. Its binding, and the barriers that count from it, are those of a molecule that has already opened or partly come apart."]}}}, "co_reactant_on_the_clean_surface": {"Ru(0001)": {"cell": "1.01 nm², 64 atoms before the gas, 3×3 k-points and 510 eV", "doubts": ["Some of these results are doubtful; see the notes after them."], "whole_molecule": {"shortest_distances_Å": {"its H to the face's Ru": 1.7}, "its_most_stretched_bond": "H–H, by 28%", "bader_charge_of_the_bound_molecule_e": -0.07, "binding_energy_eV": {"r²SCAN+rVV10": -0.68, "rev-vdW-DF2": -0.51, "optB88-vdW": -0.43, "spread": "0.25 eV (37%)"}, "vibrations": "calculated", "desorption": {"log10_prefactor_per_second_at_250_C": 14.7, "log10_rate_constant_per_second": {"r²SCAN+rVV10": [7.1, 8.5, 9.5], "rev-vdW-DF2": [9.1, 10.2, 10.9], "optB88-vdW": [10.1, 11.0, 11.6], "spread": [3.0, 2.5, 2.1]}}}, "fastest_reaction_by_r²SCAN+rVV10_at_250_C": {"equation": "H₂ → H* + H*", "doubts": ["Some of these results are doubtful; see the notes after them."], "sort": "scission of its H–H bond", "lengths_at_its_top_Å": {"H–H, parting": 1.17}, "bader_charge_of_the_gas's_atoms_at_its_end_e": -0.56, "barrier_eV": {"r²SCAN+rVV10": 0.02, "rev-vdW-DF2": 0.03, "optB88-vdW": 0.04, "spread": "0.02 eV"}, "top_eV": {"r²SCAN+rVV10": -0.66, "rev-vdW-DF2": -0.48, "optB88-vdW": -0.38, "spread": "0.28 eV (42%)"}, "reaction_energy_eV": {"r²SCAN+rVV10": -1.38, "rev-vdW-DF2": -1.17, "optB88-vdW": -1.04, "spread": "0.34 eV (25%)"}, "vibrations": "calculated", "notes_on_the_results": {"doubts": ["By r²SCAN+rVV10 at 250 °C its H could return within a second, so its rate holds only if that H is carried off."]}}, "log10_rate_of_the_fastest_reaction_per_site_per_second": {"r²SCAN+rVV10": [6.3, 6.2, 6.2], "rev-vdW-DF2": [6.3, 6.2, 6.2], "optB88-vdW": [6.3, 6.2, 6.2], "spread": [0.0, 0.0, 0.0]}, "notes_on_the_results": {"doubts": ["The bound molecule has a bond far longer than in the gas (H–H, by 28%), so it's only loosely called whole."]}}}, "comparison": {"about": "These are calculated steps on ideal slabs, and no forecast of whether or where a film grows, even where the methods agree. A rule that we built on such steps called 22 of 50 published cases of selective deposition rightly (44%), where always saying “no selectivity” gets 25. What follows comes from the same states as the rates above. The precursor's uptake is how often an empty site gains it for at least a second. Where the bound molecule stays that long, every collision is assumed to count, less any that a calculated saddle before that state turns back. Otherwise it's the collisions times the chance of its likeliest reaction that leaves its central atom there. It has a range where a product can fall back or carry that atom off, or where the whole molecule, if it ignored its neighbours, would fill most sites but leaves within a second, as the further step that uses that state up takes a second or no time. Where r²SCAN+rVV10 has a by-product leave within that second, its calculated exit is the further step, and gives no range.", "log10_of_the_precursor's_uptake_on_Ru(0001)_over_that_on_InGaZnO₄": {"r²SCAN+rVV10": ["6.2 to 8.9", "6.2 to 9.6", "6.3 to 8.9"], "rev-vdW-DF2": ["8.8 to 12.8", "8.4 to 11.3", "8.1 to 10.3"], "optB88-vdW": ["0.0 to 7.4", "3.9 to 7.5", "4.3 to 7.1"], "spread": [8.8, 4.5, 3.8]}, "at_250_C": "By r²SCAN+rVV10, on Ru(0001) the precursor binds by 3.4 eV and stays, and is assumed to be taken up at every collision, which is an upper limit, as any barrier on its way in is left out. On Ru(0001) its bound state already has a bond far longer than in the gas, and so is partly reacted. On InGaZnO₄ the precursor is taken up by reacting (Ru(PhEt)(Et-chd) → Ru(PhEt)* + Et-chd), at about 10^-6 s⁻¹, or at about 10^-2 s⁻¹ if the product of another path (O–H* + Ru(PhEt)(Et-chd) → O–Ru(PhEt)(Et-chd·H)*), which can fall back, is used up at once. On InGaZnO₄ that reaction may have an easier way than the one that is given, so the rate may be too low. Its calculated uptake is at least tenfold faster on Ru(0001) by all 3 methods."}}